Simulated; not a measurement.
{"formula": "EuPS3", "space_group": "P2_1/c", "property": "orbital make-up of the electronic states", "method": {"name": "r²SCAN, with Löwdin's projections of the states", "program": "our DFT code", "known_error": "In our tests on 61 crystals, our DFT code and VASP agreed within 0.05 eV on a centre and 1 point on a share nine times in ten, but another choice of orbitals often changes a share by 10 to 60% of itself, and typically moves a centre by 0.1 eV, or by 0.3 for an early metal's d and 0.7 for a metal's p."}, "notes": ["Our DFT code projects the states on free atoms' orbitals, made orthogonal by Löwdin's method, and our own script averages over energy, so counts and shares are approximate.", "A shell's centre is the mean energy of the middle 80% of its filled states, over all its element's atoms, and its marks are the means around their 10% and 90% points. Its count includes its share of the bonds, so a formally empty shell has one too.", "Energies are from the valence-band top, and states are counted down to −12 eV, or −17 for Eu 5d, P 3p and S 3p. A shell may have gaps between its marks, so its centre is a mean and needn't be a level. Weight in a distant band can pull a mark far out, and the centre too.", "The shares of the highest filled and the lowest empty state are means over any states that are degenerate with them. Those within 0.3 eV can differ, since a flatter band nearby can outweigh that state.", "The rest of the states lies in shells that aren't named, such as most elements' outer s, or in no orbital, as between the atoms. Most metals' empty p shells aren't projected on, so their neighbours' counts and shares take in part of that weight.", "The d shell of Eu is wide enough to take in part of the neighbours' states, so its weight in the filled states can be too high.", "These states are calculated without spin–orbit coupling, which would split Eu 4f.", "The remaining notes are on the crystal's structure and ground state.", "r²SCAN can make the volume of a compound of divalent Eu 5% too small.", "r²SCAN puts europium's filled 4f states too high, so the real gap may be much wider than r²SCAN's.", "r²SCAN can choose the wrong magnetic order, or give one to a crystal that really has none."], "structure": {"cell": {"a": 6.634, "b": 7.555, "c": 11.288, "beta": 124.29}, "sites": [["Eu", "4e", 0.2073, 0.1163, 0.2494], ["P", "4e", 0.132, 0.6071, 0.0661], ["S", "4e", 0.0856, 0.1989, 0.9397], ["S", "4e", 0.2812, 0.6874, 0.9599], ["S", "4e", 0.369, 0.4995, 0.2609]], "relaxed_in": "r²SCAN", "starting_structure": "a measured one from the Crystallography Open Database"}, "values": {"filled_shells": {"Eu 5d": {"electrons_per_atom": 1.2, "centre_eV": null, "lower_mark_eV": null, "upper_mark_eV": -3.0}, "Eu 4f": {"electrons_per_atom": 7.0, "centre_eV": -0.08, "lower_mark_eV": -0.1, "upper_mark_eV": 0.0}, "P 3p": {"electrons_per_atom": 2.9, "centre_eV": null, "lower_mark_eV": null, "upper_mark_eV": -5.0}, "S 3p": {"electrons_per_atom": 4.5, "centre_eV": -4.4, "lower_mark_eV": -7.5, "upper_mark_eV": -2.9}}, "shares_within_0.3_eV_of_the_valence_band_top_percent": {"Eu 4f": 98, "S 3p": 1}, "shares_within_0.3_eV_of_the_conduction_band_bottom_percent": {"S 3p": 29, "Eu 5d": 24, "P 3p": 12, "Eu 4f": 2, "the rest": 33}, "shares_of_the_highest_filled_state_percent": {"Eu 4f": 96, "S 3p": 3, "Eu 5d": 1}, "shares_of_the_lowest_empty_state_percent": {"S 3p": 31, "Eu 5d": 25, "P 3p": 8, "Eu 4f": 3, "the rest": 34}, "other_spins_edge_below_the_valence_band_top_eV": 2.5, "other_spins_edge_above_the_conduction_band_bottom_eV": 0.11, "top_and_bottom_have_opposite_spins": false}, "ground_state": {"method": "r²SCAN", "program": "our DFT code", "energy_above_hull_meV_per_atom": 0, "magnetic_order": "ferromagnetic"}, "notes_on_the_results": {"notes": ["Part of Eu 5d lies far down, among the s bands, which pull its lower mark down to −14.4 eV, and can pull its centre too, which comes out at −5.71 eV, so neither is given as a value.", "Part of P 3p lies far down, among the s bands, which pull its lower mark down to −15.0 eV, and can pull its centre too, which comes out at −9.09 eV, so neither is given as a value."]}, "run_times": {"this_property": ["Our DFT code, r²SCAN single point with density of states (20 atoms, 80 k-points, 432-point k-mesh for the density of states, spin-polarised): 2.4 min on 16 vCPUs (AMD EPYC)."]}}